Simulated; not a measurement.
{"formula": "LaRu2CP", "space_group": "Cmcm", "property": "orbital make-up of the electronic states", "method": {"name": "r²SCAN, with Löwdin's projections of the states", "program": "our DFT code", "known_error": "In our tests on 61 crystals, our DFT code and VASP agreed within 0.05 eV on a centre and 1 point on a share nine times in ten, but another choice of orbitals often changes a share by 10 to 60% of itself, and typically moves a centre by 0.1 eV, or by 0.3 for an early metal's d and 0.7 for a metal's p."}, "notes": ["Our DFT code projects the states on free atoms' orbitals, made orthogonal by Löwdin's method, and our own script averages over energy, so counts and shares are approximate.", "A shell's centre is the mean energy of the middle 80% of its filled states, over all its element's atoms, and its marks are the means around their 10% and 90% points. Its count includes its share of the bonds, so a formally empty shell has one too.", "Energies are from the Fermi level, and states are counted down to −12 eV, or −17 for La 5d, C 2p and P 3p. A shell may have gaps between its marks, so its centre is a mean and needn't be a level. Weight in a distant band can pull a mark far out, and the centre too.", "Densities of states are of both spins, and are converged to about 5%, except beside narrow peaks and in dips. Those at the Fermi level are averaged over about 0.1 eV, so beside a steep edge they take in its tail.", "The rest of the states lies in shells that aren't named, such as most elements' outer s, or in no orbital, as between the atoms. Most metals' empty p shells aren't projected on, so their neighbours' counts and shares take in part of that weight.", "The d shell of La is wide enough to take in part of the neighbours' states, so its weight in the filled states and at the Fermi level can be too high.", "The f shell of La is empty in the free atom, so its count is mixed in from other states, and its weight in the filled states and at the Fermi level depends much on the projection."], "values": {"filled_shells": {"La 5d": {"electrons_per_atom": 2.2, "centre_eV": null, "lower_mark_eV": null, "upper_mark_eV": -0.6}, "La 4f": {"electrons_per_atom": 0.2, "centre_eV": -2.47, "lower_mark_eV": -7.1, "upper_mark_eV": -0.4}, "Ru 4d": {"electrons_per_atom": 7.2, "centre_eV": -3.05, "lower_mark_eV": -6.1, "upper_mark_eV": -0.7}, "C 2p": {"electrons_per_atom": 2.9, "centre_eV": -4.31, "lower_mark_eV": -5.9, "upper_mark_eV": -1.9}, "P 3p": {"electrons_per_atom": 3.5, "centre_eV": -4.7, "lower_mark_eV": -6.1, "upper_mark_eV": -1.8}}, "states_at_the_fermi_level_per_eV_per_atom": 0.33, "mean_states_per_eV_per_atom_in_ranges_from_the_fermi_level": {"−1.5 to 0 eV": 0.66, "−0.3 to 0 eV": 0.43, "0 to 0.3 eV": 0.3, "0 to 1.5 eV": 0.49}, "shares_at_the_fermi_level_percent": {"Ru 4d": 62, "La 5d": 15, "C 2p": 7, "P 3p": 7, "La 4f": 3, "the rest": 7}, "states_at_the_fermi_level_per_eV_per_atom_of_its_element": {"La 5d": 0.24, "La 4f": 0.044, "Ru 4d": 0.5, "C 2p": 0.11, "P 3p": 0.11}}, "structure": {"cell": {"a": 3.974, "b": 10.979, "c": 7.164}, "sites": [["La", "4c", 0, 0.4515, 0.25], ["Ru", "8f", 0, 0.1668, 0.0547], ["C", "4a", 0, 0, 0], ["P", "4c", 0, 0.729, 0.25]], "relaxed_in": "r²SCAN", "starting_structure": "a calculated one, made by putting other elements into a structure from the Materials Project or the Crystallography Open Database and relaxing it with the learned potential PET-OMat"}, "ground_state": {"method": "r²SCAN", "program": "our DFT code", "energy_above_hull_meV_per_atom": 16, "magnetic_order": "none"}, "notes_on_the_results": {"notes": ["Part of La 5d lies far down, among the s bands, which pull its lower mark down to −10.1 eV, and can pull its centre too, which comes out at −3.45 eV, so neither is given as a value.", "Within 1.5 eV of the Fermi level the density of states, per eV and atom and averaged over about 0.1 eV, is highest (0.97) at −0.75 eV. Within 1.5 eV of the Fermi level it is lowest (0.29) at +0.10 eV."]}, "run_times": {"this_property": ["Our DFT code, r²SCAN single point with density of states (10 atoms, 500 k-points, 2,916-point k-mesh for the density of states): 33 s on 16 vCPUs (AMD EPYC)."]}}